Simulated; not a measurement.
{"material": "amorphous Al₆₈Ba₃₂ oxide", "family": "silicate glasses and oxynitrides", "design": {"base": "Al", "second": "Ba", "second_percent": 32, "third": null, "third_percent": 0, "fourth": null, "fourth_percent": 0, "nitrogen": 0}, "nominal_atomic_percent": {"Al": 29.06, "Ba": 13.68, "O": 57.26}, "method": "One cell of this glass, which learned potentials quenched from the melt and DFT then relaxed. One cell's values scatter about the glass's. Springs kept the hot anions from pairing. So fast a quench leaves more disorder than a real glass has, and the composition may really crystallise or unmix. VASP then calculated the cells in r²SCAN+rVV10 at one k-point, without spin. A cell counts as relaxed if no force is over 0.15 eV/Å. A learned potential proposes how the ions follow a strain or a field, and directions in which it slides are pinned. That can leave one cell's modulus a fifth too high. The moduli are Voigt's averages, an upper bound. Neighbours are counted within 1.32 times the cation's usual distance to its three nearest anions, and their means are over the cations. The mean bond length averages each kind of bond's median. The formation energy is from the elements' crystals and molecules, whose runs had their own cutoff and k-meshes, with no correction. The electrons' responses are plain r²SCAN's. The spectrum is of independent electrons on a finer mesh, with the empty bands raised by HSE06's shift. Tauc's line is fitted where α is 30,000 to 200,000 per cm, and no gap is given where it ends well below the cells' lowest transitions. The index is at 633 nm, from ε∞ in a finite field, with that spectrum's dispersion.", "check_against_measurements": {"summary": "Against measurements on dense films and bulk glasses of oxides and oxynitrides, this method's mean error, and its root-mean-square error in a change, were: density 1% low and 5% (45 cases); Young's modulus 18% low and 21% (29 cases); index 1% high and 3% (34 cases); dielectric constant κ 3% low and 37% (76 cases); Tauc gap 13% low and 23% (31 cases, and 1 with no value). Over amorphous materials of all sorts, they were 1% high and 2% for 50 bond lengths, and 1% high and 13% for 53 coordination numbers. No formation energy or thermal conductivity was compared.", "properties": {"density": {"bar": "met", "least_change_taken_as_resolved": "12%"}, "Young's modulus": {"bar": "missed, with an error in a change of 21% (23% among films), against a bar of 11% and 64% for predicting no change", "least_change_taken_as_resolved": "26%"}, "refractive index": {"bar": "missed, with an error in a change of 4.1% among films, against a bar of 3.5% and 19% for predicting no change", "least_change_taken_as_resolved": "7%"}, "dielectric constant κ": {"bar": "missed, with an error in a change of 37% (45% among films), against a bar of 15% and 90% for predicting no change", "least_change_taken_as_resolved": "45%"}, "Tauc gap": {"bar": "missed, with an error in a change of 23%, against a bar of 9% and 39% for predicting no change", "least_change_taken_as_resolved": "26%"}, "mean bond length": {"bar": "missed, with an error in a change of 2.7% among films, against a bar of 2% and 22% for predicting no change", "least_change_taken_as_resolved": "4%"}, "mean coordination number": {"bar": "missed, with an error in a change of 13% (15% among films), against a bar of 10% and 69% for predicting no change", "least_change_taken_as_resolved": "17%"}}}, "atoms_in_the_cell": {"Al": 30, "Ba": 14, "O": 59}, "density_g_per_cm3": 3.94, "youngs_modulus_gpa": 67.36, "mean_coordination": 5.023, "mean_bond_length_angstrom": 2.218, "formation_energy_ev_per_atom": -3.237, "static_dielectric_constant": 11.108, "refractive_index": 1.703, "tauc_gap_ev": 5.05, "bulk_modulus_gpa": 48.667, "shear_modulus_gpa": 26.534, "electronic_dielectric_constant": 2.841, "hse06_gap_between_levels_at_gamma_ev": 4.637, "failures": [], "structure_from_the_learned_potential": {"cubic_cell_side_angstrom": 11.629, "positions_angstrom": {"Al": [[7.204, 10.105, 11.515], [1.301, 2.448, 8.122], [1.862, 2.88, 2.788], [5.746, 0.185, 5.836], [1.912, 6.827, 10.441], [2.665, 5.385, 7.675], [6.375, 5.307, 3.99], [3.75, 7.367, 1.266], [10.936, 1.622, 1.679], [5.959, 4.4, 7.475], [7.483, 2.297, 4.121], [6.481, 7.723, 2.772], [6.201, 10.523, 8.658], [8.082, 1.02, 1.374], [8.285, 4.101, 6.29], [1.477, 9.056, 1.915], [7.209, 10.63, 3.791], [8.787, 5.902, 1.571], [9.147, 7.885, 10.644], [8.268, 6.516, 7.777], [6.886, 3.675, 1.221], [11.315, 6.703, 1.264], [0.845, 0.117, 3.791], [11.447, 0.853, 10.065], [4.396, 1.448, 8.198], [0.322, 9.463, 10.279], [4.189, 4.482, 1.996], [9.335, 10.637, 9.271], [1.33, 11.394, 0.699], [8.213, 9.687, 6.558]], "Ba": [[10.074, 0.675, 6.027], [2.911, 6.504, 4.258], [1.928, 10.978, 7.093], [4.574, 0.431, 2.093], [3.676, 10.119, 10.48], [5.815, 6.587, 10.603], [5.274, 7.662, 6.706], [10.976, 4.364, 4.323], [9.896, 9.782, 2.553], [10.599, 4.116, 11.168], [3.638, 3.006, 5.424], [3.065, 3.072, 10.886], [7.362, 1.931, 9.704], [11.312, 7.455, 7.395]], "O": [[5.366, 4.379, 0.693], [10.419, 5.425, 2.108], [4.26, 0.6, 6.643], [5.724, 7.059, 4.226], [1.769, 3.915, 7.337], [6.787, 10.785, 6.978], [1.268, 10.75, 2.376], [9.389, 2.17, 1.181], [5.466, 7.446, 1.401], [4.322, 5.181, 6.995], [9.808, 0.67, 9.512], [0.638, 6.217, 11.536], [8.879, 2.932, 5.078], [2.038, 1.386, 3.747], [2.588, 5.572, 9.439], [7.621, 10.641, 9.723], [5.338, 0.339, 9.149], [7.65, 6.308, 2.829], [7.634, 3.468, 7.749], [7.939, 8.017, 6.895], [1.101, 9.639, 0.23], [7.595, 8.424, 11.165], [8.431, 11.075, 0.729], [2.776, 0.507, 0.267], [5.27, 9.094, 8.785], [3.028, 8.537, 2.343], [9.236, 6.83, 9.248], [7.687, 0.708, 3.125], [1.061, 8.113, 9.494], [11.501, 0.63, 0.267], [6.664, 5.908, 8.203], [6.765, 1.982, 0.717], [5.612, 10.796, 4.433], [10.907, 0.735, 3.183], [2.748, 1.572, 8.699], [9.545, 10.178, 7.598], [6.306, 1.727, 5.255], [3.283, 7.609, 11.228], [0.516, 1.385, 7.026], [7.117, 3.645, 3.014], [5.134, 3.018, 8.333], [4.766, 4.659, 3.631], [0.68, 11.012, 9.566], [10.172, 9.341, 10.259], [9.692, 7.192, 0.573], [7.316, 9.26, 2.727], [8.097, 4.745, 0.457], [0.448, 2.925, 1.743], [1.966, 6.732, 6.748], [3.113, 5.808, 1.706], [8.513, 10.285, 4.935], [5.613, 10.581, 0.301], [6.732, 4.721, 5.652], [0.217, 7.952, 2.343], [1.756, 4.173, 3.966], [0.427, 2.471, 9.711], [3.351, 2.946, 1.874], [0.481, 10.716, 5.117], [9.311, 5.509, 6.662]]}}, "structure_relaxed_by_dft": {"cubic_cell_side_angstrom": 11.572, "positions_angstrom": {"Al": [[7.159, 10.03, 11.47], [1.231, 2.465, 8.048], [1.872, 2.898, 2.764], [5.724, 0.164, 5.799], [1.875, 6.783, 10.367], [2.589, 5.377, 7.586], [6.392, 5.354, 3.985], [3.741, 7.337, 1.221], [10.914, 1.736, 1.58], [5.913, 4.384, 7.449], [7.506, 2.301, 4.092], [6.481, 7.711, 2.744], [6.139, 10.456, 8.614], [8.103, 1.039, 1.351], [8.25, 4.078, 6.278], [1.493, 9.027, 1.897], [7.202, 10.575, 3.745], [8.844, 5.779, 1.711], [9.139, 7.791, 10.708], [8.252, 6.423, 7.85], [6.861, 3.662, 1.224], [11.349, 6.538, 1.381], [0.777, 0.168, 3.748], [11.318, 0.853, 9.999], [4.317, 1.444, 8.141], [0.305, 9.42, 10.216], [4.202, 4.493, 1.984], [9.262, 10.545, 9.233], [1.299, 11.365, 0.697], [8.17, 9.578, 6.535]], "Ba": [[9.9, 0.62, 5.939], [2.869, 6.557, 4.191], [1.839, 11.015, 6.99], [4.599, 0.43, 2.023], [3.594, 10.076, 10.375], [5.82, 6.519, 10.586], [5.29, 7.594, 6.672], [11.391, 4.061, 5.237], [9.878, 9.699, 2.445], [10.39, 4.283, 10.854], [3.792, 3.026, 5.299], [2.754, 3.082, 10.982], [7.28, 1.895, 9.687], [11.167, 7.593, 7.304]], "O": [[5.35, 4.357, 0.666], [10.452, 5.29, 2.236], [4.221, 0.586, 6.579], [5.739, 7.107, 4.229], [1.66, 3.924, 7.212], [6.755, 10.693, 6.939], [1.25, 10.718, 2.369], [9.361, 2.215, 1.031], [5.45, 7.368, 1.405], [4.259, 5.186, 6.943], [9.694, 0.652, 9.421], [0.641, 6.145, 11.484], [8.873, 2.941, 5.073], [1.963, 1.44, 3.8], [2.49, 5.518, 9.341], [7.553, 10.544, 9.671], [5.267, 0.332, 9.079], [7.644, 6.292, 2.874], [7.583, 3.444, 7.735], [7.961, 7.914, 6.937], [1.079, 9.608, 0.221], [7.589, 8.354, 11.181], [8.39, 11.034, 0.686], [2.748, 0.525, 0.241], [5.204, 9.031, 8.723], [3.072, 8.557, 2.273], [9.214, 6.694, 9.333], [7.737, 0.707, 3.116], [1.044, 8.078, 9.42], [11.405, 0.605, 0.223], [6.622, 5.861, 8.207], [6.729, 1.958, 0.754], [5.602, 10.745, 4.378], [10.839, 0.83, 3.083], [2.654, 1.575, 8.604], [9.513, 10.075, 7.562], [6.339, 1.696, 5.233], [3.269, 7.557, 11.124], [0.391, 1.559, 6.841], [7.084, 3.638, 3.013], [5.068, 2.998, 8.214], [4.781, 4.746, 3.601], [0.612, 10.962, 9.45], [10.104, 9.263, 10.234], [9.717, 7.101, 0.681], [7.302, 9.251, 2.625], [8.074, 4.75, 0.506], [0.664, 2.856, 1.495], [1.795, 6.649, 6.62], [3.083, 5.778, 1.654], [8.469, 10.137, 4.9], [5.549, 10.491, 0.244], [6.703, 4.731, 5.652], [0.31, 7.869, 2.38], [1.824, 4.207, 3.92], [0.334, 2.475, 9.61], [3.438, 2.913, 1.974], [0.374, 10.681, 5.051], [9.32, 5.424, 6.77]]}}, "run_times": ["melt and quench on the learned potential PET-MAD-S 1.6 (with VASP's single points, to correct its pressure), 6 runs (98 to 103 atoms): 4,924 to 9,856 s each on 4 vCPUs (AMD EPYC).", "r²SCAN+rVV10 relaxation in VASP, 6 runs (98 to 103 atoms): 265 to 1,758 s each on 16 vCPUs (AMD EPYC, Intel Xeon).", "r²SCAN response to a field in VASP, 4 runs (103 atoms): 890 to 1,700 s each on 16 vCPUs (AMD EPYC, Intel Xeon).", "r²SCAN+rVV10 force constants in VASP, 4 runs (103 atoms): 509 to 1,014 s each on 16 vCPUs (AMD EPYC, Intel Xeon).", "r²SCAN+rVV10 elastic constants in VASP, 6 runs (98 to 103 atoms): 784 to 1,134 s each on 16 vCPUs (AMD EPYC, Intel Xeon).", "HSE06 levels in VASP, 4 runs (103 atoms): 227 to 502 s each on 16 vCPUs (AMD EPYC).", "r²SCAN optical spectrum in VASP, 4 runs (103 atoms): 512 to 1,144 s each on 16 vCPUs (AMD EPYC)."]}